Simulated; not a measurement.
{"material": "amorphous SiO₂/largely crystalline HfO₂ with an oxide layer of 50% Pa and 50% Ti, at 3.6×10¹⁴ cations/cm²", "family": "thinner and thicker dipole layers between amorphous silica and largely crystalline hafnia", "design": {"dopant": "Pa", "codopant": "Ti", "share": 50, "cations": 4}, "added_cations_1e14_per_cm2": {"Pa": 1.81, "Ti": 1.81}, "method": "Learned potentials made this structure. NEP89 quenched the two films, and PET-MAD relaxed them, and then, with every mass set to 25 u, melted the middle of the stack at 5000 K, held it at 3200 K for 4.5 ps, cooled it to 1400 K in 9 ps and then to 100 K, and relaxed it. r²SCAN at 500 eV (PAW, Γ point, dipole correction) then relaxed it for up to 12 steps, towards 0.12 eV/Å. Atoms tagged 0 stayed where the potentials put them, and those tagged 2 moved as one body. The undoped stacks' and crystalline oxides' values were calculated beforehand in the DFT code, with the same PAW files. A threshold shift is the vacuum step of a blank, which is the same stack with a layer of HfO₂, less this stack's. The blank's layer has as many cations as this one. What HSE06 adds to the blank is taken from a blank with eight. No cell was tested for whether bonds still join the silica to the hafnia.", "check_against_measurements": "At this dose the method failed its check. With La, Al and Y, mean shifts from the blank were 0.165 V off, where predicting no shift gives 0.166, though the three came out in the measured order. From the stack with no layer, which wasn't the check's zero, they were 0.05 V off. The measured values were interpolated or scaled from other doses, and the other elements and quantities are unchecked at this one. No measured shift was compared for Pa. Measured with Ti alone, in other stacks: about +0.25 V for 1 nm of its oxide (Maeng et al., Applied Physics Letters 96, 082905, 2010).", "limits": "There is no silicon channel, gate metal or fixed charge, and the layer was put at the interface by hand. The potentials have no explicit long-range electrostatics. PET-MAD's energies favour large dipoles more than r²SCAN's do, so it probably exaggerates differences between layers. The slab's free faces can set its gap. The melt's height is fixed by an assumed volume for each oxide, which the added thickness mostly repeats.", "note": "This is one small glass. Its step scatters from glass to glass by 0.6 to 1.2 V, depending on the layer, so only the mean of many is a prediction. A state's shares are as the DFT code divides it among the atoms, and another division would give other shares.", "zero_of_the_shifts": "The blank only adds HfO₂ to HfO₂, which should shift nothing, yet its vacuum step lies 0.21 ± 0.05 V from that of the stack with no layer, for an unknown cause. So the zero of these shifts is unsure by about that much, and those from the blank were mostly more negative than the measured ones. This layer's mean shift is negative from the blank and positive from the stack with no layer, so the calculation doesn't show which way it moves a threshold.", "threshold_shift_of_all_cells_V": {"mean": -0.113, "standard_error": 0.058, "cells": 128, "mean_from_the_stack_with_no_layer": 0.1}, "r2SCAN": {"vacuum_step_hafnia_less_silica_eV": -1.217, "slab_gap_eV": 3.226, "highest_filled_state_shares": {"Si": 0.0, "O": 0.95, "Hf": 0.05, "Pa": 0.0, "Ti": 0.0}, "lowest_empty_state_shares": {"Si": 0.0, "O": 0.11, "Hf": 0.01, "Pa": 0.85, "Ti": 0.04}, "threshold_shift_V": -0.439, "largest_force_left_eV_per_angstrom": 0.649, "dopants": {"Pa": {"effective_coordination_number": 4.43, "oxygen_bond_angstrom": 2.122, "share_of_its_oxygens_on_Si": 0.38, "share_of_its_oxygens_on_Hf": 0.38}, "Ti": {"effective_coordination_number": 3.97, "oxygen_bond_angstrom": 1.819, "share_of_its_oxygens_on_Si": 0.57, "share_of_its_oxygens_on_Hf": 0.14}}, "Si_O_Si_bridges": 44, "oxygens_on_one_Si": 8, "O_O_bonds": 0}, "structure_from_the_learned_potentials": {"cell_angstrom": [10.5, 10.5, 28.0], "elements": "Si O O Si O O Si O O O O O O O O O O O Si Si O Si O O O O Si Si O O Si O O Si Si O Si O Si Si O O O O Si Si O O O O O O O Si Si O O O Si Si Si O O Si O O O Si O O O Si O O O O Hf O O O O Hf O O O O Hf O O O O O O Hf O Hf O O Hf O O O O Hf Hf Hf Hf Hf O Hf Hf Hf Hf O Hf Hf Hf O Hf O O O O Hf O Hf O O O O O O O O O O Hf O O Hf O Hf O O Pa O O Ti O Pa O O Ti O O O O", "tags": "0010011010001101100100001001101110110010011110000110110111001001011101011112112111121122221212222122122211212111212211221112211122121222112221121111111111111", "positions_angstrom": [[9.808, 4.388, 6.076], [6.827, 3.411, 7.869], [9.572, 6.9, 12.066], [0.954, 9.727, 6.523], [6.502, 7.398, 5.527], [5.025, 6.601, 9.845], [2.975, 4.501, 9.249], [2.878, 5.903, 8.431], [8.726, 7.969, 9.745], [0.759, 0.532, 5.537], [5.803, 4.938, 6.079], [9.678, 7.114, 7.531], [6.951, 7.871, 13.157], [2.131, 10.118, 11.116], [9.866, 4.404, 7.69], [3.194, 8.294, 9.569], [5.949, 2.424, 12.351], [4.779, 7.23, 7.364], [6.358, 0.833, 6.511], [8.877, 0.369, 11.235], [8.28, 4.0, 5.681], [10.03, 7.358, 5.968], [0.396, 3.266, 5.583], [7.738, 0.859, 7.41], [6.085, 4.229, 10.342], [0.888, 8.255, 5.842], [6.811, 3.658, 6.273], [9.784, 8.095, 10.981], [2.836, 2.062, 11.561], [4.859, 0.7, 7.227], [10.446, 4.164, 9.155], [2.622, 7.977, 12.391], [6.152, 4.366, 15.058], [3.263, 0.778, 7.661], [5.797, 3.3, 9.097], [4.544, 9.376, 13.53], [3.914, 7.117, 8.707], [10.159, 9.804, 7.545], [5.99, 1.298, 11.206], [6.037, 6.415, 6.722], [4.265, 3.652, 8.688], [8.83, 4.25, 12.152], [6.068, 1.818, 9.69], [1.526, 3.858, 8.991], [3.293, 8.381, 13.857], [0.844, 1.93, 6.388], [7.196, 6.24, 7.881], [6.655, 10.052, 5.53], [10.175, 5.834, 5.401], [5.72, 1.462, 14.827], [9.894, 5.442, 10.01], [2.39, 1.992, 6.951], [0.796, 7.995, 10.435], [3.223, 0.725, 10.788], [7.415, 8.677, 5.924], [9.527, 9.496, 11.734], [9.958, 2.969, 10.137], [3.206, 1.011, 9.222], [9.21, 0.554, 8.057], [8.287, 7.394, 8.299], [9.906, 3.074, 11.765], [6.299, 2.237, 5.666], [8.869, 8.301, 5.28], [2.237, 8.52, 10.905], [10.222, 1.77, 7.587], [7.454, 6.163, 10.879], [7.257, 0.3, 11.535], [5.904, 5.728, 10.887], [7.6, 8.695, 7.566], [9.057, 0.488, 9.647], [2.43, 9.941, 7.191], [8.9, 5.635, 11.31], [6.151, 2.703, 18.738], [8.34, 10.201, 14.51], [6.195, 5.389, 18.954], [6.189, 8.951, 22.709], [6.191, 4.145, 17.232], [2.377, 7.922, 18.341], [2.69, 8.954, 22.711], [9.719, 2.645, 18.861], [7.955, 8.24, 17.14], [9.486, 9.575, 17.338], [7.842, 0.236, 17.139], [4.435, 6.548, 20.706], [0.777, 3.55, 12.48], [4.714, 0.305, 11.257], [4.434, 2.55, 22.283], [9.687, 6.512, 22.668], [0.937, 9.273, 20.898], [2.687, 3.699, 22.72], [0.944, 2.895, 17.005], [6.185, 1.258, 22.654], [2.709, 5.382, 19.048], [2.688, 10.388, 21.177], [0.929, 1.302, 20.698], [6.189, 10.389, 21.181], [4.433, 1.298, 20.697], [0.92, 5.392, 17.06], [9.688, 10.392, 21.184], [9.689, 8.956, 22.715], [9.653, 5.365, 19.061], [4.438, 9.271, 20.892], [7.938, 1.302, 20.701], [4.439, 7.804, 22.287], [0.971, 1.454, 18.531], [7.875, 1.618, 18.588], [0.935, 2.55, 22.288], [2.691, 4.087, 17.412], [6.182, 3.699, 22.71], [0.935, 6.639, 18.631], [7.954, 6.776, 18.54], [9.694, 4.075, 17.451], [7.94, 7.805, 22.288], [6.202, 7.876, 18.89], [6.185, 5.139, 21.187], [2.686, 5.14, 21.193], [4.427, 6.762, 18.557], [3.617, 3.545, 13.778], [0.938, 7.806, 22.293], [9.685, 1.26, 22.658], [4.364, 2.97, 16.98], [2.686, 0.165, 18.948], [3.888, 6.949, 14.398], [9.687, 5.142, 21.194], [7.94, 6.55, 20.706], [2.822, 9.462, 17.04], [9.646, 0.14, 19.023], [6.146, 0.18, 19.062], [7.938, 4.024, 20.9], [7.941, 9.273, 20.895], [4.403, 5.446, 17.051], [2.688, 6.511, 22.664], [4.436, 8.209, 17.195], [2.683, 1.257, 22.648], [0.936, 4.026, 20.906], [6.19, 6.509, 22.658], [6.165, 9.306, 17.433], [0.861, 10.404, 17.06], [4.433, 4.022, 20.895], [7.935, 2.553, 22.288], [9.685, 3.701, 22.72], [4.431, 1.534, 18.53], [5.425, 5.692, 12.426], [0.933, 6.553, 20.71], [6.563, 10.013, 13.92], [3.099, 4.711, 10.866], [6.159, 8.555, 15.476], [2.594, 3.645, 12.286], [7.997, 2.991, 17.026], [5.929, 6.624, 14.307], [2.448, 8.991, 15.101], [9.919, 7.923, 18.478], [5.377, 2.971, 14.045], [2.666, 2.684, 18.85], [7.996, 5.462, 17.03], [9.433, 1.581, 12.149], [4.472, 0.18, 17.022]]}, "structure_after_r2SCAN": {"cell_angstrom": [10.5, 10.5, 28.0], "elements": "Si O O Si O O Si O O O O O O O O O O O Si Si O Si O O O O Si Si O O Si O O Si Si O Si O Si Si O O O O Si Si O O O O O O O Si Si O O O Si Si Si O O Si O O O Si O O O Si O O O O Hf O O O O Hf O O O O Hf O O O O O O Hf O Hf O O Hf O O O O Hf Hf Hf Hf Hf O Hf Hf Hf Hf O Hf Hf Hf O Hf O O O O Hf O Hf O O O O O O O O O O Hf O O Hf O Hf O O Pa O O Ti O Pa O O Ti O O O O", "tags": "0010011010001101100100001001101110110010011110000110110111001001011101011112112111121122221212222122122211212111212211221112211122121222112221121111111111111", "positions_angstrom": [[9.808, 4.388, 6.076], [6.827, 3.411, 7.869], [9.608, 6.902, 12.026], [0.954, 9.727, 6.523], [6.502, 7.398, 5.527], [4.975, 6.618, 9.893], [2.965, 4.498, 9.258], [2.878, 5.903, 8.431], [8.641, 7.972, 9.756], [0.759, 0.532, 5.537], [5.803, 4.938, 6.079], [9.678, 7.114, 7.531], [7.163, 7.126, 13.686], [2.131, 10.026, 11.164], [9.866, 4.404, 7.69], [3.147, 8.32, 9.466], [5.916, 2.52, 12.303], [4.779, 7.23, 7.364], [6.358, 0.833, 6.511], [8.798, 0.376, 11.23], [8.28, 4.0, 5.681], [10.03, 7.358, 5.968], [0.396, 3.266, 5.583], [7.738, 0.859, 7.41], [6.155, 4.289, 10.283], [0.888, 8.255, 5.842], [6.811, 3.658, 6.273], [9.736, 8.11, 10.952], [2.502, 2.054, 11.38], [4.859, 0.7, 7.227], [10.403, 4.181, 9.168], [2.498, 7.697, 12.153], [5.841, 3.828, 14.964], [3.263, 0.778, 7.661], [5.799, 3.305, 9.102], [4.773, 8.606, 13.034], [3.914, 7.117, 8.707], [10.159, 9.804, 7.545], [5.936, 1.308, 11.245], [6.037, 6.415, 6.722], [4.265, 3.652, 8.688], [8.739, 4.257, 12.132], [6.034, 1.822, 9.725], [1.491, 3.898, 9.018], [3.302, 8.023, 13.559], [0.844, 1.93, 6.388], [7.196, 6.24, 7.881], [6.655, 10.052, 5.53], [10.175, 5.834, 5.401], [5.724, 0.773, 14.368], [9.743, 5.439, 9.984], [2.39, 1.992, 6.951], [0.69, 8.094, 10.277], [3.124, 0.709, 10.796], [7.415, 8.677, 5.924], [9.398, 9.48, 11.758], [9.935, 2.972, 10.144], [3.228, 0.928, 9.226], [9.21, 0.554, 8.057], [8.287, 7.394, 8.299], [9.83, 3.092, 11.765], [6.299, 2.237, 5.666], [8.869, 8.301, 5.28], [2.17, 8.463, 10.778], [10.222, 1.77, 7.587], [7.36, 6.271, 11.034], [7.18, 0.274, 11.574], [5.844, 5.725, 10.936], [7.6, 8.695, 7.566], [9.025, 0.483, 9.652], [2.43, 9.941, 7.191], [8.814, 5.667, 11.333], [5.697, 2.16, 18.58], [8.488, 9.347, 14.834], [5.72, 4.854, 18.794], [5.708, 8.405, 22.493], [5.738, 3.612, 17.138], [1.93, 7.365, 18.038], [2.21, 8.407, 22.495], [9.279, 2.127, 18.675], [7.381, 7.706, 16.935], [8.953, 9.044, 16.865], [7.288, -0.265, 16.923], [3.954, 6.002, 20.491], [0.673, 3.597, 12.513], [4.595, 0.425, 11.41], [3.953, 2.004, 22.067], [9.206, 5.966, 22.452], [0.456, 8.726, 20.682], [2.206, 3.153, 22.504], [0.469, 2.321, 16.791], [5.704, 0.711, 22.438], [2.257, 4.841, 18.821], [2.207, 9.842, 20.962], [0.449, 0.756, 20.482], [5.708, 9.842, 20.965], [3.952, 0.751, 20.481], [0.472, 4.829, 16.859], [9.208, 9.846, 20.968], [9.208, 8.409, 22.5], [9.174, 4.845, 18.838], [3.957, 8.724, 20.676], [7.457, 0.755, 20.486], [3.958, 7.258, 22.072], [0.477, 0.837, 18.296], [7.444, 1.072, 18.394], [0.454, 2.004, 22.072], [2.213, 3.529, 17.208], [5.701, 3.153, 22.495], [0.458, 6.123, 18.397], [7.488, 6.267, 18.339], [9.254, 3.52, 17.258], [7.459, 7.258, 22.072], [5.706, 7.342, 18.733], [5.705, 4.593, 20.971], [2.205, 4.593, 20.977], [3.942, 6.242, 18.34], [3.451, 3.105, 13.7], [0.457, 7.26, 22.077], [9.204, 0.714, 22.442], [3.929, 2.446, 16.775], [2.217, -0.387, 18.734], [3.612, 6.536, 14.239], [9.206, 4.596, 20.978], [7.46, 6.004, 20.49], [2.408, 8.964, 16.764], [9.168, -0.383, 18.721], [5.666, -0.337, 18.893], [7.457, 3.478, 20.685], [7.461, 8.727, 20.679], [4.009, 4.94, 16.821], [2.207, 5.965, 22.448], [4.011, 7.672, 16.945], [2.202, 0.711, 22.433], [0.456, 3.48, 20.69], [5.71, 5.962, 22.442], [5.671, 8.825, 17.318], [0.44, 9.813, 16.808], [3.952, 3.475, 20.68], [7.455, 2.007, 22.072], [9.204, 3.155, 22.504], [3.954, 1.028, 18.357], [5.313, 5.562, 12.449], [0.452, 6.007, 20.494], [6.71, 9.361, 13.839], [3.111, 4.662, 10.876], [5.668, 8.369, 15.29], [2.485, 3.585, 12.254], [7.546, 2.475, 16.86], [5.612, 6.147, 14.476], [2.483, 8.808, 14.722], [9.462, 7.356, 18.047], [5.18, 2.454, 13.97], [2.182, 2.138, 18.629], [7.451, 4.977, 16.821], [9.347, 1.592, 12.147], [4.01, -0.306, 16.859]]}, "run_times": ["melt and quench of 2 cells with the learned potential PET-MAD, 64 runs (157 atoms): 2,881 to 5,072 s each on 4 vCPUs (AMD EPYC, Intel Xeon).", "r²SCAN relaxation, 128 runs (157 atoms): 194 to 1,286 s each on 16 vCPUs (AMD EPYC, Intel Xeon).", "HSE06 single point, 4 runs (157 atoms): 409 to 692 s each on 16 vCPUs (AMD EPYC)."]}